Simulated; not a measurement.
{"formula": "Ti10PtSb5", "space_group": "I422", "property": "optical response and colour of a metal", "method": {"name": "r²SCAN", "program": "dft", "known_error": "In our tests on 21 metals, its reflectance near 633 nm missed the measured one by 4 percentage points in the median, but by 19 to 28 in copper, TiN and AuAl₂, and in an earlier test by 38 in VN."}, "notes": ["The spectrum is that of independent particles, without local fields or spin–orbit coupling. The free electrons' damping isn't calculated, but taken as 0.1 eV. The transitions between bands are smeared by 0.1 eV, and their lifetimes, which would smooth peaks and dips, are left out.", "A reflectance is a flat surface's at normal incidence, and the colour is that of its mirror reflection in daylight. They and ε are means over polarisations. The film is free-standing and has that mean ε, and the sunlight is AM1.5G. The sphere is far smaller than the wavelength, and a value for a range is a mean over photon energy. The dip is the lowest clear local minimum from 390 to 750 nm, and its place is only rough.", "The lowest plasmon is taken as the first energy at which ε₁ rises through zero with an ε₂ under 2, or under 5 if that zero is sharp. The strongest peak of energy loss can lie far higher. Over 8 eV ε₁ often grazes zero, so the plasmon can be many eV wide, and another zero could have counted. Its energy hasn't been tested against measurement."], "values": {"unscreened_plasma_energy_of_free_electrons_eV": 1.94, "least_unscreened_plasma_energy_over_polarisations_eV": 1.3, "polarisation_of_plasmon_and_onset": "along c", "lowest_plasmon_eV": 17.77, "interband_onset_eV": null, "reflectance_percent": {"450 nm": 42, "550 nm": 40, "633 nm": 49, "650 nm": 51}, "permittivity_at_633_nm": {"ε1": -0.84, "ε2": 14}, "dip_in_reflectance": {"wavelength_nm": 530, "reflectance_percent": 40}, "interband_ε2": {"0.5 eV": 80, "0.75 eV": 54, "1 eV": 40, "1.25 eV": 33, "1.5 eV": 23, "2 eV": 13, "3 eV": 14, "5 eV": 11}, "plasmonic_quality_−ε1/ε2_at_633_nm": 0.06, "colour_CIELAB": {"L*": 71, "a*": 6, "b*": 0, "C*": 6}, "sunlight_absorbed_by_an_opaque_piece_percent": 46, "daylight_through_a_10_nm_film_percent": 36, "width_of_hyperbolic_range_eV": 0.0, "absorption_of_a_small_sphere_in_water_um2_per_um3": {"400 to 700 nm": 16, "700 to 1350 nm": 5.7}, "mean_interband_ε2_from_800_to_2500_nm": 43}, "structure": {"cell": {"a": 10.479, "c": 5.289}, "sites": [["Ti", "4c", 0, 0.5, 0], ["Ti", "16k", 0.0765, 0.2233, 0.248], ["Pt", "2a", 0, 0, 0], ["Sb", "2b", 0, 0, 0.5], ["Sb", "8j", 0.1634, 0.6634, 0.25]], "relaxed_in": "r²SCAN", "starting_structure": "a guess, made by putting other elements into another crystal's structure, and relaxing or resizing it with learned potentials"}, "ground_state": {"method": "r²SCAN", "program": "dft", "energy_above_hull_meV_per_atom": 0, "magnetic_order": "none"}, "notes_on_the_results": {"notes": ["The free electrons' plasma energy is 1.94 eV (1.3 across c and 2.8 along c). The plasmon is given for light polarised along c, where the crystal conducts best. That polarisation's ε₁ first rises through zero at 2.16 eV, but with an ε₂ of 11 that is too damped to count as a plasmon. The lowest zero that is sharp, or has little loss, is the plasmon at 17.77 eV.", "Up to 8 eV, the mean ε₂ of the transitions between bands has a local peak of 15 at 2.9 eV. For light polarised along c, the ε₂ of the transitions between bands is already over 1 at 0.3 eV, the lowest energy that is looked at, so no onset is given. A clear window, in which it stays under 1 just above the plasmon, is looked for only where the plasmon lies under 5 eV.", "At 633 nm, by axis, ε is 0.16 + 14i across c and −2.8 + 13i along c. Depending on the polarisation, it reflects 47% across c and 52% along c, a contrast of 4 points by the unrounded values.", "The absorption of a small sphere of it in water has no strong, clear peak between 0.5 and 5 eV, but rises to 45 μm² per μm³ by 5 eV. The sphere's plasmon needs ε₁ near −3.5 and a small ε₂.", "From 5.28 eV to 6.13 eV, ε₁ is negative for one polarisation and positive for another, and that is the widest of several such stretches. But to count as hyperbolic it has to be larger in size than ε₂ in both, and no such range is 0.05 eV wide. Within that stretch it comes nearest at 5.78 eV, where ε is 1.4 + 9.4i across c and −1.4 + 9.7i along c."]}, "run_times": {"this_property": ["r²SCAN single point with independent-particle optics (16 atoms, 256 k-points, 128-point k-mesh for the optics, 248 bands, k·p interpolation between the k-points): 3.9 min on 4 vCPUs (AMD EPYC)."]}}